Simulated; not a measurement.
{"formula": "Cs3VO3S", "space_group": "P2_1/m", "property": "relaxed structure and formation energy", "method": {"name": "r²SCAN+rVV10", "program": "dft"}, "notes": ["A learned potential took the relaxation's first steps, and DFT finished it. No distortion of lower symmetry was looked for, except any that an order of spins or orbitals brings, so the crystal may be unstable against one.", "The hull is built from a list of measured and predicted phases of these elements, in the same method. Most of those were relaxed by a learned potential and then loosely by DFT, which in a few left the potential's cell as it was.", "In our tests the cohesive energies of 22 transition metals missed by 0.4 eV per atom on average, and a compound carries its elements' errors in proportion.", "A label such as Cs1 counts that element's sites, in the structure's order.", "The formation energy is relative to bcc Cs, bcc V, O₂ molecules and orthorhombic S₈.", "Our list of phases has no other structure of this formula, so none was compared.", "In a chromate or an alkali metal's vanadate, the gap in r²SCAN+rVV10 can be too wide, as four were by 15 to 23% in our tests."], "values": {"formation_energy_eV_per_atom": -2.224, "energy_above_hull_meV_per_atom": 0, "cohesive_energy_eV_per_atom": 4.59, "band_gap_eV": 3.44, "gap_is_direct": true, "least_direct_gap_eV": 3.44, "density_g_per_cm3": 4.36, "volume_Å3_per_atom": 25.23, "magnetic_order": "none", "dimensions_of_bonding": 3, "is_polar": false, "nearest_neighbours_Å": {"V–O": 1.69, "V–S": 2.24, "Cs–O": 2.91}, "neighbours": {"Cs1": "4 O (2 at 3.04 and 2 at 3.23 Å), 3 S (1 at 3.49 and 2 at 3.62 Å) and 1 V at 3.63 Å [1 more S at 4.11 Å]", "Cs2": "8 O at 3.07 to 3.80 Å, 1 S at 3.71 Å and 3 V (2 at 3.75 and 1 at 3.76 Å)", "Cs3": "3 O (1 at 2.91 and 2 at 2.95 Å) and 3 S (1 at 3.57 and 2 at 3.70 Å)", "V": "3 O at 1.69 Å and 1 S at 2.24 Å [VO₃S tetrahedron]", "O1": "1 V at 1.69 Å and 5 Cs (4 at 2.91 to 3.21 and 1 at 3.80 Å)", "O2": "1 V at 1.69 Å and 5 Cs at 2.95 to 3.47 Å", "S": "1 V at 2.24 Å and 7 Cs at 3.49 to 3.71 Å"}, "shortest_distances_of_other_pairs_Å": {"Cs–Cs": 3.79}, "lowest_mixture_of_other_formulas": [{"formula": "Cs3VO4", "space_group": "Pnma", "share_of_atoms": 0.75, "formation_energy_eV_per_atom": -2.415, "structure_is_from": "Alexandria"}, {"formula": "Cs3VS4", "space_group": "Pnma", "share_of_atoms": 0.25, "formation_energy_eV_per_atom": -1.453, "structure_is_from": "the Materials Project"}], "energy_above_that_mixture_meV_per_atom": -50}, "structure": {"cell": {"a": 6.852, "b": 6.252, "c": 9.557, "beta": 99.63}, "sites": [["Cs", "2e", 0.1747, 0.25, 0.029], ["Cs", "2e", 0.2385, 0.25, 0.5119], ["Cs", "2e", 0.6981, 0.25, 0.2336], ["V", "2e", 0.8071, 0.25, 0.7084], ["O", "2e", 0.6916, 0.25, 0.5378], ["O", "4f", 0.0495, 0.5294, 0.2587], ["S", "2e", 0.5844, 0.25, 0.8551]], "relaxed_in": "r²SCAN+rVV10", "before_relaxation": {"source": "a guess, made by putting other elements into another crystal's structure, and relaxing or resizing it with learned potentials", "space_group": "P2_1/m", "cell": {"a": 7.152, "b": 6.346, "c": 9.492, "beta": 101.91}, "sites": [["Cs", "2e", 0.1857, 0.25, 0.0316], ["Cs", "2e", 0.2513, 0.25, 0.5095], ["Cs", "2e", 0.7198, 0.25, 0.2317], ["V", "2e", 0.7984, 0.25, 0.7096], ["O", "2e", 0.6837, 0.25, 0.5339], ["O", "4f", 0.0613, 0.5311, 0.2548], ["S", "2e", 0.5826, 0.25, 0.851]]}}, "notes_on_the_results": {"notes": ["No moments survive from a start with parallel spins.", "The band gap is direct, at Γ."], "on_the_method": {"known_error": "On compounds with a large volume per atom in our tests, it missed measured formation enthalpies by 0.06 eV per atom and volumes by 1.7% on average. Its competing phases and elements may have used any of our builds. Put on one zero, their energies agreed within 0.13 meV per atom in nine of ten, but about one magnetic run in fifty ended in another state."}}, "run_times": {"relaxation_and_ground_state": ["The learned potential PET-OMat, first guess at the structure, which DFT may not use (16 atoms): 8 s on 4 vCPUs (Intel Xeon).", "r²SCAN+rVV10 single point (16 atoms, 24 k-points, spin-polarised): 28 s on 4 vCPUs (AMD EPYC).", "r²SCAN+rVV10 single point (16 atoms, 96 k-points): 10 s on 16 vCPUs (AMD EPYC).", "r²SCAN+rVV10 relaxation (16 atoms, 24 k-points, 6 steps): 25 s on 16 vCPUs (Intel Xeon).", "r²SCAN+rVV10 single point with band energies, 2 runs (16 atoms, 24 k-points): 8 s (bands at 31 k-points) and 13 s (bands at 72 k-points) on 16 vCPUs (AMD EPYC).", "r²SCAN+rVV10 single point with band energies (16 atoms, 24 k-points, bands at 9 k-points): 15 s on 4 vCPUs (AMD EPYC).", "Together these used 18 vCPU-minutes."]}}